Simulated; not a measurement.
{"formula": "NiSi64", "space_group": "R-3m", "property": "band gap", "method": {"name": "HSE06, without phonons or spin–orbit coupling, but for the values that name the coupling", "program": "dft", "known_error": "In our tests on eight compounds of Cr, Fe, Co or Ni without moments, HSE06's gap was always wider than the measured one, by 0.5 to 2.3 eV, about as much as it lay above plain r²SCAN's."}, "notes": ["Whether the gap is direct is left open, since the calculated cell is nearly 32 copies of a smaller one, whose bands it folds together."], "values": {"band_gap_eV": 0.89, "gap_type": null, "least_direct_gap_eV": null, "band_gap_with_spin_orbit_eV": 0.89}, "structure": {"cell": {"a": 15.41, "c": 18.908}, "sites": [["Ni", "3a", 0, 0, 0], ["Si", "6c", 0, 0, 0.1865], ["Si", "6c", 0, 0, 0.3116], ["Si", "18h", 0.0832, 0.9168, 0.3539], ["Si", "18h", 0.0832, 0.9168, 0.4788], ["Si", "18h", 0.0839, 0.9161, 0.8535], ["Si", "18h", 0.0852, 0.9148, 0.978], ["Si", "18h", 0.1664, 0.8336, 0.6439], ["Si", "18h", 0.1665, 0.8335, 0.1473], ["Si", "36i", 0.0003, 0.2502, 0.687], ["Si", "36i", 0.0004, 0.2505, 0.8117]], "relaxed_in": "r²SCAN", "starting_structure": "a calculated one from the Open Quantum Materials Database"}, "ground_state": {"method": "r²SCAN", "program": "dft", "energy_above_hull_meV_per_atom": 28, "band_gap_eV": 0.53, "magnetic_order": "none"}, "notes_on_the_results": {"notes": ["Spin–orbit coupling doesn't change the gap in r²SCAN on this structure, and so is taken not to change HSE06's."]}, "run_times": {"this_property": ["HSE06 single point with band energies (65 atoms, 4 k-points, bands at 2 k-points): 31 s on 32 vCPUs (AMD EPYC).", "r²SCAN+SOC single point with band energies (65 atoms, 3×3×3 k-mesh, with a search for the band edges over many further k-points): 1.8 min on 16 vCPUs (AMD EPYC).", "Together these used 45 vCPU-minutes.", "Of these, the runs added for a study of the band edges with spin–orbit coupling (methods run: r²SCAN+SOC) used 29 vCPU-minutes.", "A calculation may also rest on runs that weren't added for it."]}}